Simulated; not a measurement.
{"formula": "CaSc4Al5", "space_group": "P4/mmm", "property": "plasma frequency and Fermi velocity", "method": {"name": "r²SCAN", "program": "The DFT code and BoltzTraP2 26.3.1", "known_error": "In our tests on 28 metals, its plasma frequencies missed the measured ones by 13% in the median and were mostly too high, most of all in the magnets Fe and FeSn, at 1.7 and 2.6 times the measured."}, "notes": ["BoltzTraP2 interpolated the bands from 12168 irreducible k-points. The sums over the Fermi surface are at 300 K, without spin–orbit coupling. The plasma frequency is Drude's, unscreened. All electrons are taken to have one mean free path λ, which isn't calculated. Correlations that make electrons heavier are left out."], "values": {"plasma_frequency_eV": 3.24, "rms_fermi_velocity_1e5_m_per_s": 4.4, "resistivity_times_mean_free_path_1e-16_ohm_m2": 22.0, "lowest_plasma_frequency_eV": 1.96, "highest_plasma_frequency_eV": 3.72, "resistivity_times_mean_free_path_along_best_axis_1e-16_ohm_m2": 16.7, "resistivity_times_mean_free_path_along_worst_axis_1e-16_ohm_m2": 60.4}, "structure": {"cell": {"a": 3.411, "c": 17.405}, "sites": [["Ca", "1a", 0, 0, 0], ["Sc", "2g", 0, 0, 0.2137], ["Sc", "2g", 0, 0, 0.4049], ["Al", "1d", 0.5, 0.5, 0.5], ["Al", "2h", 0.5, 0.5, 0.1199], ["Al", "2h", 0.5, 0.5, 0.3094]], "relaxed_in": "r²SCAN", "starting_structure": "a calculated one from the Alexandria database"}, "ground_state": {"method": "r²SCAN", "program": "dft", "energy_above_hull_meV_per_atom": 36, "magnetic_order": "none"}, "notes_on_the_results": {"notes": ["The plasma frequency is 3.72 eV in the ab plane and 1.96 along c, with a root mean square of 3.24. On their own k-mesh, these sums have 0.42 states per eV and atom at the Fermi level.", "The resistivity times λ is 16.7 × 10⁻¹⁶ Ω m² in the ab plane and 60.4 along c, with a harmonic mean of 22.0."]}, "run_times": {"this_property": ["r²SCAN single point with band energies (10 atoms, 256 k-points, bands at 56 k-points): 17 s on 4 vCPUs (AMD EPYC).", "r²SCAN single point with band energies, 19 runs (10 atoms, 256 k-points): from 7 s (bands at 126 k-points) to 31 s (bands at 2,028 k-points) on 16 vCPUs (AMD EPYC), summing to 5.9 min.", "BoltzTraP2, band interpolation and Boltzmann transport, 5 runs (10 atoms, 9 bands): from 5 s (56 irreducible k-points) to 29 s (1,680 irreducible k-points) on 4 vCPUs (AMD EPYC), summing to 53 s.", "BoltzTraP2, band interpolation and Boltzmann transport, 2 runs (10 atoms, 9 bands): 2.4 min (4,466 irreducible k-points) and 14 min (12,168 irreducible k-points) on 32 vCPUs (AMD EPYC).", "Together these used 10 vCPU-hours."]}}